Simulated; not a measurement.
{"formula": "Ni3InSn5", "space_group": "P6/mmm", "property": "electric field gradients and quadrupole couplings", "method": {"name": "r²SCAN", "program": "our DFT code", "known_error": "In our tests on 74 crystals, 83 quadrupole couplings of various elements lay typically 10% from the measured ones, and within 25% four times in five, though small ones can be far off."}, "notes": ["The gradients are for atoms at rest. Vzz is the tensor's principal value of largest size. A coupling is the size of eQVzz/h, for the isotope's tabulated quadrupole moment Q (Stone, IAEA, INDC(NDS)-0833, 2021). A site's number counts its element's sites in the structure's order.", "Spin–orbit coupling is left out, which can move the gradients at and beside In and Sn. In our tests it moved some heavy elements' by next to nothing, and Bi's in Bi₂Se₃ by over half.", "The gradient at Ni is less sure than the known error says. In our repeats of gradients over 0.3 × 10²¹ V/m² that passed our other checks, our DFT code's and VASP's sizes differed by over a quarter at 17 of 48 sites of Ni and 12 of 44 of Ir, against 4% of all others.", "The remaining notes are on the crystal's structure and ground state.", "r²SCAN puts grey tin, the reference for Sn, about 0.1 eV per atom too far below white tin, the metal (against the real difference in Mehl et al., arXiv:2010.07168). So a metal's formation energy can be about 0.1 eV too high for each Sn atom, as our fit to measured intermetallics also finds, with a wide scatter. That changes its energy above the hull only where elemental Sn is a competing phase."], "caution": "Some of these results are doubtful; see the notes after them.", "structure": {"cell": {"a": 5.186, "c": 7.989}, "sites": [["Ni", "3f", 0.5, 0, 0], ["In", "1b", 0, 0, 0.5], ["Sn", "1a", 0, 0, 0], ["Sn", "4h", "1/3", "2/3", 0.2797]], "relaxed_in": "r²SCAN", "starting_structure": "a calculated one from the Open Quantum Materials Database"}, "values": {"sites": {"Ni": {"Vzz_1e21_V_per_m2": -3.53, "asymmetry": 0.09, "isotope": "61Ni", "quadrupole_coupling_size_MHz": 13.8, "highest_NQR_line_MHz": 6.93}, "In": {"Vzz_1e21_V_per_m2": -1.09, "asymmetry": 0.0, "Vzz_axis": "along c", "isotope": "115In", "quadrupole_coupling_size_MHz": 20.4, "highest_NQR_line_MHz": 3.4}, "Sn1": {"Vzz_1e21_V_per_m2": 37.3, "asymmetry": 0.0}, "Sn2": {"Vzz_1e21_V_per_m2": -10.9, "asymmetry": 0.0}}}, "ground_state": {"method": "r²SCAN", "program": "our DFT code", "energy_above_hull_meV_per_atom": 124, "magnetic_order": "none"}, "notes_on_the_results": {"notes": ["At In, a coarser mesh of k-points changes the gradient by 6%.", "By Löwdin's projections, In's p orbital along the axis of Vzz holds 0.49 electrons, and the two across it 0.47 each on average. These counts move charge from anions to cations, so they compare only between sites with like neighbours, and to about 0.03 electron. In our tests an imbalance of under 0.2 electron followed the gradient poorly.", "At Ni, Sn1 and Sn2, a coarser mesh of k-points may change the gradient by up to a quarter, or by 0.04 × 10²¹ V/m² where it is small."]}, "run_times": {"this_property": ["Our DFT code, r²SCAN single point with electric field gradients (9 atoms, 2,816 k-points): 17 s on 16 vCPUs (Intel Xeon).", "Our DFT code, r²SCAN single point with electric field gradients (9 atoms, 1,152 k-points): 42 s on 4 vCPUs (Intel Xeon).", "Our DFT code, r²SCAN single point (9 atoms, 600 k-points): 43 s on 4 vCPUs (Intel Xeon).", "Together these used 10 vCPU-minutes."]}}